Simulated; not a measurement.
{"formula": "Ca8La", "space_group": "I4/mmm", "property": "relaxed structure and formation energy", "method": {"name": "r²SCAN", "program": "dft", "known_error": "On alloys and other crystals with few anions or none in our tests, it missed measured formation enthalpies by 0.05 eV per atom and volumes by 1.5% on average. Its competing phases and elements may have used any of our builds. Put on one zero, their energies agreed within 0.13 meV per atom in nine of ten, but about one magnetic run in fifty ended in another state."}, "notes": ["A learned potential took the relaxation's first steps, and DFT finished it. No distortion of lower symmetry was looked for, except any that an order of spins or orbitals brings, so the crystal may be unstable against one.", "The hull is built from a list of measured and predicted phases of these elements, in the same method. Most of those were relaxed by a learned potential and then loosely by DFT, which in a few left the potential's cell as it was.", "The states at the Fermi level are averaged over about 0.1 eV.", "A label such as Ca1 counts that element's sites, in the structure's order.", "The formation energy is relative to fcc Ca and double hcp La.", "Our list of phases has no other structure of this formula, so none was compared.", "r²SCAN can give a metal moments that are too large, or that the real one lacks, and can choose the wrong order."], "caution": "Some of these results are doubtful; see the notes after them.", "values": {"formation_energy_eV_per_atom": 0.028, "energy_above_hull_meV_per_atom": 28, "cohesive_energy_eV_per_atom": 2.26, "band_gap_eV": 0.0, "states_at_fermi_level_per_eV_per_atom": 0.88, "unenhanced_sommerfeld_coefficient_mJ_per_K2_per_mol_of_atoms": 2.07, "density_g_per_cm3": 1.98, "volume_Å3_per_atom": 42.87, "magnetic_order": "antiferromagnetic", "kind_of_order_is_decided_in_this_method": true, "net_moment_μB_per_formula_unit": 0.0, "dimensions_of_bonding": 3, "is_polar": false, "nearest_neighbours_Å": {"Ca–Ca": 3.82, "Ca–La": 3.85}, "neighbours": {"Ca1": "10 Ca at 3.82 to 4.01 Å and 2 La at 3.93 Å [cuboctahedron]", "Ca2": "1 La at 3.85 Å and 11 Ca at 3.90 to 3.98 Å [cuboctahedron]", "La": "12 Ca (4 at 3.85 and 8 at 3.93 Å) [cuboctahedron]"}, "lowest_mixture_of_other_formulas": [{"formula": "Ca", "share_of_atoms": 0.889}, {"formula": "La", "share_of_atoms": 0.111}], "energy_above_that_mixture_meV_per_atom": 28}, "structure": {"cell": {"a": 11.62, "c": 5.715}, "sites": [["Ca", "8h", 0.3356, 0.3356, 0], ["Ca", "8i", 0.3313, 0, 0], ["La", "2a", 0, 0, 0]], "relaxed_in": "r²SCAN", "before_relaxation": {"source": "a calculated one from the Alexandria database", "space_group": "I4/mmm", "cell": {"a": 11.512, "c": 5.651}, "sites": [["Ca", "8h", 0.3351, 0.3351, 0], ["Ca", "8i", 0.3317, 0, 0], ["La", "2a", 0, 0, 0]]}}, "notes_on_the_results": {"notes": ["The relaxed crystal is itself among the listed phases, one from Alexandria.", "In its magnetic order, a distortion shifts atoms by up to 0.06 Å, which is averaged out in the structure that is given."]}, "run_times": {"relaxation_and_ground_state": ["The learned potential PET-MAD, first guess at the structure, which DFT may not use (9 atoms): 12 s on 4 vCPUs (Intel Xeon).", "r²SCAN single point, 6 runs (9 atoms): from 10 s (81 k-points, light settings) to 39 s (6×6×6 k-mesh, spin-polarised, light settings) on 4 vCPUs (AMD EPYC), summing to 2.7 min.", "r²SCAN single point, 5 runs (spin-polarised, light settings): from 13 s (18 atoms, 48 k-points) to 2.2 min (36 atoms, 48 k-points) on 16 vCPUs (AMD EPYC), summing to 5.0 min.", "r²SCAN relaxation, 6 runs (spin-polarised): from 24 s (9 atoms, 320 k-points, 2 steps) to 10 min (36 atoms, 192 k-points, 2 steps) on 16 vCPUs (AMD EPYC), summing to 23 min.", "r²SCAN single point with band energies (36 atoms, 192 k-points, bands at 74 k-points, spin-polarised): 15 min on 16 vCPUs (AMD EPYC).", "Together these used 12 vCPU-hours."]}}